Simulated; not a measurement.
{"formula": "LaMn2Si2", "space_group": "I4/mmm", "property": "altermagnetism and spin splitting", "method": {"name": "r²SCAN", "program": "dft", "known_error": "Its classing of a given order agreed with a second analysis for all 137 antiferromagnets in our tests, so it is as sure as the calculated order and structure."}, "notes": ["These values belong to the calculated collinear order, which may well not be the real one, and another order would have others.", "In the calculated order, spins are opposed in all of the Mn–Mn pairs at 2.97 Å and in none at 4.20 Å. The real crystal's pattern can be another.", "The remaining notes are on the crystal's structure and ground state.", "r²SCAN can give a metal moments that are too large, or that the real one lacks, and can choose the wrong order.", "r²SCAN's large moments on Mn made several metals' volumes over 5% too large in our tests."], "caution": "The crystal's structure or ground state is in some doubt; see the notes after the results.", "values": {"is_altermagnet": false, "largest_spin_moment_within_a_sphere_μB": 3.53}, "measured": ["Measured: ordered moment 2.74 μB (for Mn, 4.2 K, neutron powder diffraction)."], "structure": {"cell": {"a": 4.197, "c": 10.499}, "sites": [["La", "2a", 0, 0, 0], ["Mn", "4d", 0, 0.5, 0.25], ["Si", "4e", 0, 0, 0.3812]], "relaxed_in": "r²SCAN", "starting_structure": "a measured one from the Crystallography Open Database"}, "ground_state": {"method": "r²SCAN", "program": "dft", "energy_above_hull_meV_per_atom": 0, "magnetic_order": "antiferromagnetic"}, "notes_on_the_results": {"notes": ["It isn't an altermagnet, since an inversion takes one spin's atoms to the other's, which makes the two spins' bands the same at every k-point. None of the orders that were searched is one.", "The remaining notes are on the crystal's structure and ground state.", "Learned potentials relaxed some other structures of this formula and put them higher, and DFT didn't calculate them, so one may still be lower."]}}